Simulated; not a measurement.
{"formula": "CuVF6", "space_group": "I4/mmm", "property": "band gap", "method": {"name": "HSE06, without phonons or spin–orbit coupling", "program": "dft", "known_error": "In our tests on 44 magnetic insulators of 3d metals, HSE06 missed the measured gap, mostly an edge of absorption, by 0.7 eV on average, and was usually too wide."}, "notes": ["HSE06 can hold up moments and open a false gap in a compound that is really a metal, as many with one d electron or a mixed valence are.", "Excitations within a partly filled d shell can absorb light far below this gap.", "Coordinates of k are in the reciprocal axes of the conventional cell.", "The remaining notes are on the crystal's structure and ground state.", "r²SCAN can choose the wrong magnetic order, or give one to a crystal that really has none."], "values": {"band_gap_eV": 3.46, "gap_type": "direct", "valence_top_at": "zone-boundary point k = (0.5, 0.5, 0)", "conduction_bottom_at": "zone-boundary point k = (0.5, 0.5, 0)", "least_direct_gap_eV": 3.46, "sizes_of_the_largest_moments_within_atomic_spheres_μB": {"Cu": 0.85, "V": 0.75}}, "structure": {"cell": {"a": 5.343, "c": 8.087}, "sites": [["Cu", "2a", 0, 0, 0], ["V", "2b", 0, 0, 0.5], ["F", "4e", 0, 0, 0.2803], ["F", "8h", 0.2509, 0.2509, 0]], "relaxed_in": "r²SCAN", "starting_structure": "a calculated one from the Open Quantum Materials Database"}, "ground_state": {"method": "r²SCAN", "program": "dft", "energy_above_hull_meV_per_atom": 35, "band_gap_eV": 0.2, "magnetic_order": "ferrimagnetic"}, "notes_on_the_results": {"notes": ["Both edges belong to the spin of the negative moments.", "The conduction bands are as low at Γ, to within 0.01 eV.", "The remaining notes are on the crystal's structure and ground state.", "The crystal's relaxation began in space group Fm-3m with 8 atoms in the primitive cell, and didn't keep that symmetry.", "The crystal lies 35 meV per atom above another structure of this formula, one from OQMD in space group P-1."]}, "run_times": {"this_property": ["HSE06 single point with band energies (8 atoms, 75 k-points, bands at 4 k-points, spin-polarised): 88 s on 16 vCPUs (AMD EPYC)."]}}